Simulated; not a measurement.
{"formula": "TlNiNpS3", "space_group": "P2_1/m", "property": "relaxed structure and formation energy", "method": {"name": "r²SCAN", "program": "dft", "known_error": "On compounds of Pa to Cm in our tests, with or without rVV10, it missed over 50 measured formation enthalpies by 0.07 to 0.08 eV per atom and 147 volumes by 2.2% on average."}, "notes": ["A learned potential took the relaxation's first steps, and DFT finished it. No distortion of lower symmetry was looked for, except any that an order of spins or orbitals brings, so the crystal may be unstable against one.", "The values with spin–orbit coupling rest on a further run, with no atom moved and the spins started along c. All the others leave it out. With Pa to Cm we haven't tested the coupling's effect on the formation energy against measurement, and it can differ much between functionals and between programs.", "The hull is built from a list of measured and predicted phases of these elements, in the same method. Most of those were relaxed by a learned potential and then loosely by DFT, which in a few left the potential's cell as it was.", "In our tests the cohesive energies of 22 transition metals missed by 0.4 eV per atom on average, and a compound carries its elements' errors in proportion.", "In our tests the cohesive energies of Th to Cm missed by up to 1 eV per atom.", "Without spin–orbit coupling, which lowers free atoms of Tl, Pb, Bi and Po, the cohesive energy is too high.", "A label such as S1 counts that element's sites, in the structure's order.", "Our list of phases has no other structure of this formula, so none was compared.", "A partly filled 5f shell has several states in r²SCAN, and a calculation can end in one that is up to 0.1 eV per atom above the lowest, with another gap and another ranking of the magnetic orders.", "The moments on neptunium are the spins alone, without the orbital moment, which opposes the spin and is usually as large or larger. The real moments on neptunium, and their order, may be quite different, or they may vanish.", "Neptunium has no stable isotope, so this crystal is radioactive.", "Without a U, r²SCAN can turn an insulating sulfide or selenide with moments into a metal, as r²SCAN did GaV₄S₈ in our tests, though most such metals had no gap in HSE06 either.", "r²SCAN can give a metal moments that are too large, or that the real one lacks, and can choose the wrong order."], "caution": "Some of these results are doubtful; see the notes after them.", "structure": {"cell": {"a": 8.848, "b": 3.98, "c": 8.956, "beta": 106.46}, "sites": [["Tl", "2e", 0.1891, 0.25, 0.2259], ["Ni", "2e", 0.0794, 0.25, 0.5885], ["Np", "2e", 0.6741, 0.25, 0.163], ["S", "2e", 0.1216, 0.25, 0.8524], ["S", "2e", 0.5472, 0.25, 0.8441], ["S", "2e", 0.8176, 0.25, 0.4677]], "relaxed_in": "r²SCAN", "before_relaxation": {"source": "a calculated one from the Alexandria database", "space_group": "P2_1/m", "cell": {"a": 8.838, "b": 3.898, "c": 9.012, "beta": 109}, "sites": [["Tl", "2e", 0.1972, 0.25, 0.2348], ["Ni", "2e", 0.0827, 0.25, 0.5868], ["Np", "2e", 0.6801, 0.25, 0.1621], ["S", "2e", 0.1223, 0.25, 0.8535], ["S", "2e", 0.5361, 0.25, 0.8444], ["S", "2e", 0.8142, 0.25, 0.4678]]}}, "values": {"formation_energy_eV_per_atom": -1.172, "energy_above_hull_meV_per_atom": 31, "cohesive_energy_eV_per_atom": 4.5, "band_gap_eV": 0.0, "states_at_fermi_level_per_eV_per_atom": 0.2, "unenhanced_sommerfeld_coefficient_mJ_per_K2_per_mol_of_atoms": 0.47, "density_g_per_cm3": 6.55, "volume_Å3_per_atom": 25.2, "magnetic_order": "antiferromagnetic", "kind_of_order_is_decided_in_this_method": false, "net_moment_μB_per_formula_unit": 0.0, "formation_energy_with_spin_orbit_eV_per_atom": -1.131, "band_gap_with_spin_orbit_eV": 0.0, "states_at_fermi_level_with_spin_orbit_per_eV_per_atom": 0.26, "dimensions_of_bonding": 3, "is_polar": false, "nearest_neighbours_Å": {"Ni–S": 2.26, "Np–S": 2.66, "Tl–S": 3.23}, "neighbours": {"Tl": "7 S at 3.23 to 3.40 Å", "Ni": "4 S (1 at 2.26, 1 at 2.29 and 2 at 2.30 Å) and 2 Ni at 2.68 Å [NiS₄ tetrahedron, angles 105 to 120°]", "Np": "6 S at 2.66 to 2.78 Å [NpS₆ octahedron, angles 84 to 99°]", "S1": "1 Ni at 2.29 Å, 2 Np at 2.72 Å and 3 Tl (1 at 3.23 and 2 at 3.30 Å)", "S2": "3 Np (1 at 2.76 and 2 at 2.78 Å) and 2 Tl at 3.26 Å", "S3": "3 Ni (1 at 2.26 and 2 at 2.30 Å), 1 Np at 2.66 Å and 2 Tl at 3.40 Å"}, "shortest_distances_of_other_pairs_Å": {"Ni–Np": 3.3, "Tl–Ni": 3.64, "Tl–Tl": 3.98, "Np–Np": 3.98}, "lowest_mixture_of_other_formulas": [{"formula": "Tl4NpS4", "space_group": "C2/m", "share_of_atoms": 0.375, "formation_energy_eV_per_atom": -0.99, "structure_is_from": "Alexandria"}, {"formula": "Np3S5", "space_group": "Pnma", "share_of_atoms": 0.333, "formation_energy_eV_per_atom": -2.105, "structure_is_from": "the Materials Project"}, {"formula": "Ni3S2", "space_group": "R32", "share_of_atoms": 0.208, "formation_energy_eV_per_atom": -0.432, "structure_is_from": "the Materials Project"}, {"formula": "NiS", "space_group": "P6_3/mmc", "share_of_atoms": 0.083, "formation_energy_eV_per_atom": -0.486}], "energy_above_that_mixture_meV_per_atom": 31}, "notes_on_the_results": {"notes": ["The states at the Fermi level are averaged over about 0.1 eV. Its bands overlap so little that this average may be what gives it most of them, so they and the Sommerfeld coefficient are only rough.", "Through its 7 S, Tl shares faces with 2 Tl, edges with 2 Tl, 3 Ni and 4 Np, and corners with 3 Ni and 6 Np. Through its 4 S, Ni shares edges with 3 Tl, 2 Ni and 2 Np, and corners with 3 Tl, 2 Ni (Ni–S–Ni 120°) and 1 Np. Through its 6 S, Np shares edges with 4 Tl, 2 Ni and 4 Np, and corners with 6 Tl and 1 Ni.", "The formation energy is relative to hcp Tl, ferromagnetic fcc Ni, α-Np and orthorhombic S₈.", "The magnetic order is undecided, since the lowest states are too close to rank with confidence.", "It has no gap, as the valence and conduction bands overlap, by at least 0.07 eV. r²SCAN puts the filled 5f levels of neptunium too high and the empty ones too low, which can close a gap.", "With spin–orbit coupling it has no gap, as the valence and conduction bands overlap by at least 0.14 eV. Without it there is none, as they overlap by at least 0.07 eV. The two overlaps come from different k-points, so a change in them needn't all be the coupling's."]}, "run_times": {"relaxation_and_ground_state": ["The learned potential PET-OMat, first guess at the structure, which DFT may not use (12 atoms): 10 s on 4 vCPUs (AMD EPYC).", "r²SCAN single point (12 atoms, 36 k-points, spin-polarised): 4.6 min on 4 vCPUs (Intel Xeon).", "r²SCAN single point, 29 runs (spin-polarised, light settings): from 46 s to 11 min (both of those: 24 atoms, 60 k-points) on 16 vCPUs, summing to 2.1 h.", "r²SCAN relaxation, with its SCF unconverged, 6 runs (spin-polarised): from 69 s (12 atoms, 144 k-points) to 7.5 min (24 atoms, 162 k-points) on 16 vCPUs, summing to 33 min.", "r²SCAN relaxation (12 atoms, 144 k-points, spin-polarised, 12 steps): 30 min on 16 vCPUs (Intel Xeon).", "r²SCAN relaxation, 5 runs (spin-polarised): from 8.5 min (12 atoms, 330 k-points, 2 steps) to 53 min (24 atoms, 80 k-points, 9 steps) on 32 vCPUs (Intel Xeon), summing to 2.4 h.", "r²SCAN single point with band energies, 3 runs (24 atoms, 162 k-points, spin-polarised): from 29 min (bands at 140 k-points) to 36 min (bands at 15 k-points) on 16 vCPUs (Intel Xeon), summing to 95 min.", "r²SCAN single point with density of states (24 atoms, 36 k-points, 288-point k-mesh for the density of states, spin-polarised): 13 min on 16 vCPUs (Intel Xeon).", "r²SCAN+SOC single point with density of states (24 atoms, 36 k-points, 288-point k-mesh for the density of states): 2.4 h on 16 vCPUs (Intel Xeon).", "r²SCAN+SOC single point with band energies (24 atoms, 36 k-points, bands at 14 k-points): 91 min on 16 vCPUs (Intel Xeon).", "Together these used 219 vCPU-hours."]}}